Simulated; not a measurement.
{"property": "binding energies and charge levels of a defect pair", "host": "wurtzite GaN", "formula": "GaN", "space_group": "P6_3mc", "defect": "C on a site of Ga next to S on a site of N", "symbol": "C_Ga–S_N", "method": "The defects' values and the gaps are calculated by DFT, and not measured. The main ones are the hybrid HSE06's, with r²SCAN's beside them where those were obtained. The program is the DFT code, a plane-wave PAW code, at 420 eV, with one mean-value k-point in each supercell. In every functional the cell is held at r²SCAN's lattice, and the host's sites and the distances between them are r²SCAN's. At each charge r²SCAN relaxed many starts in the small cell (sites, bonds made or broken, spins and random moves), and the best of those in the main cell. HSE06 then relaxed the best few at the charges that might be stable, with further starts where a carrier might settle on one atom. Charged cells have Kumagai and Oba's correction (Phys. Rev. B 89, 195205), by our own code, with the static permittivity. Band edges are the perfect crystal's in the same functional, a hybrid's from a coarse mesh plus r²SCAN's change to a fine one, and they aren't shifted to the measured gap. As a check of the size, r²SCAN's lowest structures were relaxed again in the large cell. There is no spin–orbit coupling, dispersion term or vibrational energy. Each run's spin is collinear and fixed. Open shells with no net spin were tried only on dangling bonds in a covalent crystal, or where some moments had turned over by themselves. Holes on separate anions were mostly tried only with parallel spins, so their net spin is undecided.", "known_error": "Against 60 measured levels of pairs, most of them in Si and none a deep one in an oxide, this method's HSE06 missed by 0.09 eV on average and by at most 0.42, so close levels or spins may be in the wrong order, and 14 of the 60 came out metastable or at or beyond a band's edge. Against 18 measured binding energies HSE06 missed by 0.21 eV on average and by at most 0.74, nearly always binding too strongly. Other functionals' values weren't checked against measurements. Levels in wide-gap oxides and nitrides are probably less sure, since they move with the share of exact exchange. The large cell moved about 95% of r²SCAN's levels and bindings by 0.09 eV or less, though it tends to move a layered host's further. Searching 61 defects again, with three times the random moves, found a lower state in HSE06 for 5 of them, by 0.2 to 0.5 eV, and at 7 of 183 stable charges.", "definitions": "The two parts are nearest neighbours of their kinds of site, and an interstitial lies beside its partner or on an atom beside it. A binding energy is the separate parts' energy less the pair's, so it's positive where they attract. At a fixed charge the parts share it in the cheapest way that their counted states allow, which may leave a hole (h⁺) or an electron (e⁻) to the crystal. At a given Fermi level each has its own stable charge, and electrons come and go at that level. A neutral defect is the lowest of its neutral state and its charged ones with their carriers given to the crystal, at the band's edge or self-trapped. Each charge has the lowest sites, shape and spin that were found for it, so a level may join states on unlike sites. Levels are thermodynamic. Stable charges, structures and unlabelled values are HSE06's. A level at or just beyond an edge is of a localised state, and may lie inside the real gap, above all where HSE06's is too narrow. Another functional's values are for the same charges, from its own valence band, and may lie outside its own gap. They're left out where no such state was obtained in it, or its lowest isn't counted. A state isn't counted if a carrier has over 30% of its weight spread on the far half of the atoms, so shallow, hydrogen-like levels are missing, and such a donor or acceptor shows as charged across the gap. Nor is one in which the host breaks down at an extreme charge, by joining its anions with more holes than the parts bring or by further atoms leaving their sites, though most that have a milder charge's shape do count, as do most pairs with v_O at +2. Such states weren't searched in full. A state's energy is its cell's less the perfect cell's, with its electrons exchanged at the valence band's top and no reservoir for its atoms. Its nearest atoms are in Å from its middle. An atom's moment is the spin in its share of the cell, which can be a neighbour's dangling bond's. A small v is a vacancy.", "notes_with_values_in_HSE06_unless_they_name_another_method": ["Some of these results are doubtful; see the notes after them."], "band_gap_eV": {"HSE06": 3.2, "r2SCAN": 2.35}, "binding_energies": {"at_fixed_charge": [{"reaction": "C_Ga(+1) + S_N(+1) → C_Ga–S_N(+2)", "binding_eV": {"HSE06": 0.49, "r2SCAN": 0.51, "r2SCAN_in_the_large_cell": 0.49}}, {"reaction": "C_Ga(+1) + S_N(+1) + e⁻ → C_Ga–S_N(+1)", "binding_eV": {"HSE06": 1.2}}, {"reaction": "C_Ga(+1) + S_N(+1) + 2 e⁻ → C_Ga–S_N(0)", "binding_eV": {"HSE06": 1.34}}], "by_fermi_level_in_HSE06": [{"fermi_level": "the valence band's top", "reaction": "C_Ga(+2) + S_N(+1) + e⁻ → C_Ga–S_N(+2)", "binding_eV": {"HSE06": 0.33}}, {"fermi_level": "mid-gap", "reaction": "C_Ga(+1) + S_N(+1) → C_Ga–S_N(+2)", "binding_eV": {"HSE06": 0.49}}, {"fermi_level": "the conduction band's bottom", "reaction": "C_Ga(+1) + S_N(+1) + 2 e⁻ → C_Ga–S_N(0)", "binding_eV": {"HSE06": 1.34}}], "between_neutral_defects_in_HSE06": {"binding_eV": {"HSE06": 1.34}, "with_their_carriers_in_the_crystal": ["C_Ga(+1)", "S_N(+1)"]}, "further_apart_in_r2SCAN": {"charge": 2, "about": "Some pairings beyond nearest neighbours, on the nearest pair's kinds of site, each relaxed once at its spin, with no search. A negative energy means that it's bound more strongly.", "pairings": [{"sites_apart_Å": 3.23, "energy_above_the_nearest_pair_eV": {"r2SCAN": 1.41}}, {"sites_apart_Å": 3.73, "energy_above_the_nearest_pair_eV": {"r2SCAN": 1.05}}, {"sites_apart_Å": 3.74, "energy_above_the_nearest_pair_eV": {"r2SCAN": 0.94}}, {"sites_apart_Å": 4.54, "energy_above_the_nearest_pair_eV": {"r2SCAN": 0.7}}]}}, "stable_charges_in_HSE06": [2, 1, 0], "charge_transition_levels": [{"transition": "(+2/+1)", "above_valence_band_eV": {"HSE06": 2.48, "r2SCAN": 1.85, "r2SCAN_in_the_large_cell": 1.86}, "below_conduction_band_in_HSE06_eV": 0.71}, {"transition": "(+1/0)", "above_valence_band_eV": {"HSE06": 3.06, "r2SCAN": 2.52, "r2SCAN_in_the_large_cell": 2.54}, "below_conduction_band_in_HSE06_eV": 0.14}], "parts_alone": {"C_Ga": {"stable_charges_in_HSE06": [2, 1], "charge_transition_levels": [{"transition": "(+2/+1)", "above_valence_band_eV": {"HSE06": 0.16, "r2SCAN": -0.27, "r2SCAN_in_the_large_cell": -0.27}, "below_conduction_band_in_HSE06_eV": 3.04}]}, "S_N": {"stable_charges_in_HSE06": [1], "charge_transition_levels": []}}, "states": [{"method": "HSE06", "charge": 4, "stable_for_fermi_levels_eV": null, "net_spin_μB": 0, "structure": "One N lies 0.95 Å from a 4-fold site of Ga, with 1 C at 1.43 Å, 1 S at 1.72 Å, 2 N at 2.38 Å and 3 Ga at 2.53 to 2.92 Å. One C lies 0.56 Å from a 4-fold site of Ga, with 3 N at 1.37 to 1.43 Å. One S lies 0.30 Å from a 4-fold site of N, with 1 N at 1.72 Å and 3 Ga at 2.24 to 2.37 Å. A 4-fold site of N is empty, 1.24 Å from the N, 2.20 Å from the C and 2.90 Å from the S.", "energy_eV": {"HSE06": 3016.764}, "of_which_Kumagai_Oba_correction_eV": 2.424}, {"method": "HSE06", "charge": 3, "stable_for_fermi_levels_eV": null, "net_spin_μB": 1, "structure": "One C lies between the sites, with 2 N at 1.24 Å. One S lies on a 4-fold site of N, with 3 Ga at 2.23 to 2.24 Å and 1 C at 2.56 Å. A 4-fold site of Ga is empty, 1.10 Å from the C and 1.73 Å from the S. Those two atoms are 2.56 Å apart. Its largest moments, in μB, are 0.85 on N.", "energy_eV": {"HSE06": 3015.893}, "of_which_Kumagai_Oba_correction_eV": 1.329}, {"method": "HSE06", "charge": 2, "stable_for_fermi_levels_eV": [0.0, 2.48], "net_spin_μB": 0, "structure": "One S lies on a 4-fold site of N, with 3 Ga at 2.22 to 2.24 Å and 1 C at 2.49 Å. One C lies 0.63 Å from a 4-fold site of Ga, with 3 N at 1.39 to 1.43 Å. Those two atoms are 2.49 Å apart.", "energy_eV": {"HSE06": 3015.048}, "of_which_Kumagai_Oba_correction_eV": 0.593, "nearest_atoms": ["S 0.00 -1.18 -0.41", "C 0.00 1.18 0.41", "N 0.00 0.88 1.76", "N 1.23 1.48 -0.24", "N -1.23 1.48 -0.25", "Ga 1.77 -2.32 0.27", "Ga -1.77 -2.32 0.28", "Ga 0.00 -1.30 -2.64"], "next_state_found": {"method": "HSE06", "higher_by_eV": {"HSE06": 0.17}, "net_spin_μB": 0, "structure": "One C lies 0.46 Å from a 4-fold site of Ga, with 3 N at 1.44 to 1.45 Å. One S lies on a 4-fold site of N, with 3 Ga at 2.24 Å, 1 C at 2.27 Å and 3 N at 2.86 Å. Those two atoms are 2.27 Å apart."}}, {"method": "HSE06", "charge": 1, "stable_for_fermi_levels_eV": [2.48, 3.06], "net_spin_μB": 1, "structure": "One C lies 0.66 Å from a 4-fold site of Ga, with 3 N at 1.45 to 1.48 Å. One S lies on a 4-fold site of N, with 3 Ga at 2.22 to 2.23 Å and 1 C at 2.51 Å. Those two atoms are 2.51 Å apart. Its largest moments, in μB, are 0.55 on C.", "energy_eV": {"HSE06": 3017.53}, "of_which_Kumagai_Oba_correction_eV": 0.139, "nearest_atoms": ["C 0.00 -1.19 0.41", "S 0.00 1.19 -0.41", "N 0.00 -0.79 1.81", "N 1.28 -1.48 -0.26", "N -1.28 -1.48 -0.26", "Ga -1.77 2.34 0.25", "Ga 1.77 2.35 0.25", "Ga -0.01 1.32 -2.64", "Ga -1.56 -3.38 0.23", "Ga 1.57 -3.39 0.23"], "next_state_found": {"method": "HSE06", "higher_by_eV": {"HSE06": 0.25}, "net_spin_μB": 1, "structure": "One C lies 0.55 Å from a 4-fold site of Ga, with 3 N at 1.47 to 1.48 Å. One S lies on a 4-fold site of N, with 3 Ga at 2.21 Å and 1 C at 2.42 Å. Those two atoms are 2.42 Å apart. Its largest moments, in μB, are 0.59 on C."}}, {"method": "HSE06", "charge": 0, "stable_for_fermi_levels_eV": [3.06, 3.2], "net_spin_μB": 0, "structure": "One N lies between the sites, with 1 C at 1.29 Å, 2 Ga at 1.96 Å and 2 N at 2.35 Å. One C lies 0.82 Å from a 4-fold site of Ga, with 3 N at 1.29 to 1.47 Å. One S lies on a 4-fold site of N, with 3 Ga at 2.23 to 2.25 Å and 1 C at 2.56 Å. A 4-fold site of N is empty, 1.02 Å from the N, 2.08 Å from the C and 3.02 Å from the S.", "energy_eV": {"HSE06": 3020.592}, "of_which_Kumagai_Oba_correction_eV": 0, "nearest_atoms": ["N 0.00 -0.81 0.64", "C 0.00 -0.83 -0.65", "S 0.00 1.66 -1.25", "N 1.30 -1.01 -1.31", "N -1.30 -1.00 -1.32", "Ga -0.01 1.69 1.91", "Ga -1.55 -0.92 1.82", "Ga 1.56 -0.93 1.82", "Ga -1.75 2.87 -0.59", "Ga 1.74 2.87 -0.59", "Ga -0.01 1.84 -3.49", "Ga -1.58 -2.87 -0.66", "Ga 1.58 -2.88 -0.66", "N -1.63 -2.84 1.28", "N 1.64 -2.85 1.28"], "next_state_found": {"method": "HSE06", "higher_by_eV": {"HSE06": 0.29}, "net_spin_μB": 0, "structure": "One C lies 0.99 Å from a 4-fold site of Ga, with 3 N at 1.52 to 1.58 Å and 1 Ga at 2.37 Å. One S lies on a 4-fold site of N, with 3 Ga at 2.22 to 2.23 Å and 1 C at 2.78 Å. Those two atoms are 2.78 Å apart."}}, {"method": "HSE06", "charge": -1, "stable_for_fermi_levels_eV": null, "net_spin_μB": 1, "structure": "One C lies 0.30 Å from a 4-fold site of N, with 1 N at 1.22 Å and 2 Ga at 1.99 to 2.00 Å. One S lies 0.32 Å from a 4-fold site of N, with 3 Ga at 2.24 to 2.25 Å and 1 C at 2.82 Å. A 4-fold site of Ga is empty, 2.01 Å from the C and 1.63 Å from the S. Those two atoms are 2.82 Å apart. Of the host's other atoms, these have drawn apart: Ga–N from 1.95 to 2.84 Å and N–Ga from 1.95 to 2.77 Å. Its largest moments, in μB, are 0.53 on N and 0.12 on C.", "energy_eV": {"HSE06": 3024.02}, "of_which_Kumagai_Oba_correction_eV": 0.194}, {"method": "HSE06", "charge": -2, "stable_for_fermi_levels_eV": null, "net_spin_μB": 0, "structure": "One N lies between the sites, with 1 C at 1.27 Å and 2 Ga at 1.87 to 2.05 Å. One C lies 0.31 Å from a 4-fold site of N, with 1 N at 1.27 Å and 2 Ga at 1.93 to 1.97 Å. One S lies 0.35 Å from a 4-fold site of N, with 3 Ga at 2.24 to 2.26 Å and 1 C at 2.81 Å. A 4-fold site of Ga is empty, 1.70 Å from the N, 2.02 Å from the C and 1.60 Å from the S.", "energy_eV": {"HSE06": 3027.477}, "of_which_Kumagai_Oba_correction_eV": 0.693}], "search": {"charges_tried": [-2, -1, 0, 1, 2, 3, 4], "r2SCAN_relaxations_in_the_small_cell": 420, "r2SCAN_relaxations_in_the_main_cell": 48, "HSE06_relaxations": 23}, "host_crystal": {"lattice": "relaxed in r²SCAN", "primitive_cell_Å": ["3.1830 0.0000 0.0000", "-1.5915 2.7566 0.0000", "0.0000 0.0000 5.1833"], "atoms_Å": ["Ga 0.0000 1.8377 0.0001", "Ga 1.5915 0.9189 2.5917", "N 0.0000 1.8377 1.9530", "N 1.5915 0.9189 4.5447"], "static_permittivity_in_r2SCAN_xx_yy_zz": [9.6, 9.6, 10.6], "supercells": {"small": {"atoms": 72, "nearest_image_Å": 9.9}, "main": {"atoms": 156, "nearest_image_Å": 12.6, "matrix": [[3, -1, 1], [-2, -3, 2], [1, -2, -2]], "k_point": [0.23, 0.27, 0.25]}, "large": {"atoms": 312, "nearest_image_Å": 16.4}}}, "notes_on_the_results": {"notes_with_values_in_HSE06_unless_they_name_another_method": ["C_Ga–S_N(0) has more of the host's atoms off their sites than at +2, so its further carriers may be held by the rearranged host as much as by the defect."]}, "run_times": ["search of many r²SCAN relaxations, four at a time, in the small cell, 11 runs (72 atoms): 372 to 1,591 s each on 16 vCPUs (AMD EPYC).", "r²SCAN relaxation, in the main cell, 54 runs: 49 to 452 s each on 8 vCPUs (AMD EPYC, Intel Xeon).", "HSE06 band edges, in the primitive cell (4 atoms): 11 s on 32 vCPUs (AMD EPYC).", "r²SCAN band edges, in the primitive cell, 2 runs (4 atoms): 6 to 9 s each on 32 vCPUs (AMD EPYC).", "HSE06 relaxation, in the main cell, 24 runs: 6 to 17 s each on one H100.", "r²SCAN relaxation, in the large cell: 58 s on 32 vCPUs (AMD EPYC).", "r²SCAN relaxation, in the large cell, 3 runs: 7 to 9 s each on one H100."]}